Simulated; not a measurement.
{"formula": "Pd2Si3", "space_group": "P6_3/mmc", "property": "relaxed structure and formation energy", "method": {"name": "r²SCAN", "program": "dft", "known_error": "On alloys and other crystals with few anions or none in our tests, it missed measured formation enthalpies by 0.05 eV per atom and volumes by 1.5% on average. Its competing phases and elements may have used any of our builds. Put on one zero, their energies agreed within 0.13 meV per atom in nine of ten, but about one magnetic run in fifty ended in another state."}, "notes": ["A learned potential took the relaxation's first steps, and DFT finished it. No distortion of lower symmetry was looked for, except any that an order of spins or orbitals brings, so the crystal may be unstable against one.", "The hull is built from a list of measured and predicted phases of these elements, in the same method. Most of those were relaxed by a learned potential and then loosely by DFT, which in a few left the potential's cell as it was.", "In our tests the cohesive energies of 22 transition metals missed by 0.4 eV per atom on average, and a compound carries its elements' errors in proportion.", "The states at the Fermi level are averaged over about 0.1 eV.", "A label such as Si1 counts that element's sites, in the structure's order.", "The formation energy is relative to fcc Pd (ferromagnetic in r²SCAN, unlike the real metal; the moments lower that metal by about 10 meV per Pd atom) and diamond Si.", "Our list of phases has no other structure of this formula, so none was compared."], "values": {"formation_energy_eV_per_atom": -0.267, "energy_above_hull_meV_per_atom": 143, "cohesive_energy_eV_per_atom": 4.71, "band_gap_eV": 0.0, "states_at_fermi_level_per_eV_per_atom": 0.24, "unenhanced_sommerfeld_coefficient_mJ_per_K2_per_mol_of_atoms": 0.58, "density_g_per_cm3": 6.27, "volume_Å3_per_atom": 15.74, "magnetic_order": "none", "dimensions_of_bonding": 3, "is_polar": false, "nearest_neighbours_Å": {"Pd–Si": 2.43}, "neighbours": {"Pd": "7 Si (1 at 2.43, 3 at 2.46 and 3 at 2.59 Å) and 1 Pd at 2.65 Å", "Si1": "6 Pd at 2.59 Å", "Si2": "4 Pd (1 at 2.43 and 3 at 2.46 Å) and 3 Si at 2.62 Å"}, "lowest_mixture_of_other_formulas": [{"formula": "Pd2Si", "space_group": "P-62m", "share_of_atoms": 0.6, "formation_energy_eV_per_atom": -0.683, "structure_is_from": "the Materials Project"}, {"formula": "Si", "share_of_atoms": 0.4}], "energy_above_that_mixture_meV_per_atom": 143}, "structure": {"cell": {"a": 3.851, "c": 12.252}, "sites": [["Pd", "4f", "1/3", "2/3", 0.1417], ["Si", "2b", 0, 0, 0.25], ["Si", "4f", "1/3", "2/3", 0.5564]], "relaxed_in": "r²SCAN", "before_relaxation": {"source": "a calculated one from the Alexandria database", "space_group": "P6_3/mmc", "cell": {"a": 3.886, "c": 12.308}, "sites": [["Pd", "4f", "1/3", "2/3", 0.1409], ["Si", "2b", 0, 0, 0.25], ["Si", "4f", "1/3", "2/3", 0.5592]]}}, "notes_on_the_results": {"notes": ["The relaxed crystal is itself among the listed phases, one built by analogy with a form of Pt₂Si₃.", "No lower state came from starting with parallel spins."]}, "run_times": {"relaxation_and_ground_state": ["The learned potential PET-MAD, first guess at the structure, which DFT may not use (10 atoms): 11 s on 4 vCPUs (Intel Xeon).", "r²SCAN single point, 5 runs (10 atoms): from 6 s (243 k-points, light settings) to 10 s (243 k-points, spin-polarised, light settings) on 4 vCPUs (AMD EPYC), summing to 44 s.", "r²SCAN relaxation (10 atoms, 300 k-points, 6 steps): 17 s on 4 vCPUs (AMD EPYC).", "r²SCAN single point with band energies (10 atoms, 400 k-points, bands at 152 k-points): 7 s on 16 vCPUs (AMD EPYC).", "Together these used 6.7 vCPU-minutes."]}}